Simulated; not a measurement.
{"formula": "RbMgSbS3", "space_group": "P2_1/m", "property": "electric field gradients and quadrupole couplings", "method": {"name": "r²SCAN+rVV10", "program": "dft", "known_error": "In our tests on 74 crystals, 83 quadrupole couplings of various elements lay typically 10% from the measured ones, and within 25% four times in five, though small ones can be far off."}, "notes": ["The gradients are for atoms at rest. Vzz is the tensor's principal value of largest size. A coupling is the size of eQVzz/h, for the isotope's tabulated quadrupole moment Q (Stone, IAEA, INDC(NDS)-0833, 2021). A site's number counts its element's sites in the structure's order.", "Spin–orbit coupling is left out, which can move the gradients at and beside Sb. In our tests it moved some heavy elements' by next to nothing, and Bi's in Bi₂Se₃ by over half.", "The remaining notes are on the crystal's structure and ground state.", "The gap in r²SCAN+rVV10 is typically 20 to 30% too narrow, by our tests."], "values": {"sites": {"Rb": {"Vzz_1e21_V_per_m2": -3.2, "asymmetry": 0.08, "isotope": "87Rb", "quadrupole_coupling_size_MHz": 10.3, "highest_NQR_line_MHz": 5.16}, "Mg": {"Vzz_1e21_V_per_m2": 0.69, "asymmetry": 0.76, "isotope": "25Mg", "quadrupole_coupling_size_MHz": 3.33, "highest_NQR_line_MHz": 0.915}, "Sb": {"Vzz_1e21_V_per_m2": -23.5, "asymmetry": 0.06, "Vzz_axis": "along c (towards a neighbouring S)", "isotope": "121Sb", "quadrupole_coupling_size_MHz": 308, "highest_NQR_line_MHz": 92.4}, "S1": {"Vzz_1e21_V_per_m2": -7.2, "asymmetry": 0.57, "isotope": "33S", "quadrupole_coupling_size_MHz": 12.1, "highest_NQR_line_MHz": 6.36}, "S2": {"Vzz_1e21_V_per_m2": 9.82, "asymmetry": 0.04, "isotope": "33S", "quadrupole_coupling_size_MHz": 16.5, "highest_NQR_line_MHz": 8.24}, "S3": {"Vzz_1e21_V_per_m2": -1.06, "asymmetry": 0.07, "isotope": "33S", "quadrupole_coupling_size_MHz": 1.78, "highest_NQR_line_MHz": 0.892}}}, "structure": {"cell": {"a": 9.208, "b": 4.039, "c": 9.681, "beta": 102.3}, "sites": [["Rb", "2e", 0.1678, 0.25, 0.2091], ["Mg", "2e", 0.1016, 0.25, 0.5971], ["Sb", "2e", 0.644, 0.25, 0.1386], ["S", "2e", 0.1575, 0.25, 0.8578], ["S", "2e", 0.5799, 0.25, 0.8812], ["S", "2e", 0.8273, 0.25, 0.5097]], "relaxed_in": "r²SCAN+rVV10", "starting_structure": "a calculated one from the Alexandria database"}, "ground_state": {"method": "r²SCAN+rVV10", "program": "dft", "energy_above_hull_meV_per_atom": 84, "magnetic_order": "none"}, "notes_on_the_results": {"notes": ["By Löwdin's projections, Sb's p orbital along the axis of Vzz holds 0.86 electrons, and the two across it 0.74 each on average. These counts move charge from anions to cations, so they compare only between sites with like neighbours, and to about 0.03 electron. In our tests an imbalance of under 0.2 electron followed the gradient poorly."]}, "run_times": {"this_property": ["r²SCAN+rVV10 single point with electric field gradients (12 atoms, 120 k-points): 12 s on 16 vCPUs (Intel Xeon).", "r²SCAN+rVV10 single point (12 atoms, 120 k-points): 16 s on 16 vCPUs (Intel Xeon).", "Together these used 7.5 vCPU-minutes."]}}